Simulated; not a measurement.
{"series": "Core levels of the products of the adsorption of the compounds MI4 on bare NiSi(010), in the setting Pnma, whose b is the shortest axis", "what_changes": "the central atom M", "about": "These values are gathered from the members' own records, and the series may have further members that aren't given here. A pair of members is compared in the methods that have both. The methods disagree on it if two put it in opposite orders, each by more than any stated margin, and it's otherwise too close to tell if one is within that margin. Signs are counted likewise. A percentage is null where the mean size is within the margin. Agreement between methods doesn't show that they're right.", "quantities": [{"quantity": "shift of the named atom's line from the free molecule's, in eV", "methods_and_checks": ["Plane-wave PAW DFT in VASP 6.6.1, as the difference of total energies with and without a core hole, corrected on a surface for the hole's periodic images. Each functional takes the same structure, which r²SCAN+rVV10 in our DFT code relaxed, mostly from a learned potential's proposal. Each element's binding energies are tied to one measured line, so the functionals' agreement on their size shows little, and it's their changes between members that test them. The runs have a frozen core, and on our test molecules r²SCAN's 2p shifts of Al, Si, P and S were on average 6 to 7% larger than all-electron PySCF's, by up to 0.6 eV, and some metals' were off by as large a share or more. A small shift whose initial- and final-state parts nearly cancel can be off by a larger one. A member with unlike atoms of an element gives the sort that its note names. Unless the quantity names an element, that atom can be of another element from one member to the next, as the one that binds comes first. Outside metals each face has its own zero, its vacuum level, so a change of binding energy between faces includes that of their potentials, and spectra wouldn't show it as it stands. Members can differ in their site and coverage, and their own records have the known errors."], "members": [{"member": "SiI4", "note": "2p3/2 of Si in I2Si, bonded to 2 I, and to 2 Si of the surface; counted from free SiI4's Si bonded to 4 I; its sort is unchecked against measurements", "r²SCAN": -3.92, "RPBE": -3.83, "PBEsol": -3.72}, {"member": "TiI4", "note": "The runs have no spin, and for such a Ti cases with and without spin compare poorly.", "RPBE": -4.07, "PBEsol": -3.94}, {"member": "HfI4", "note": "4f7/2 of Hf in HfI2, bonded to 2 I, and to 3 Si and 3 Ni of the surface; counted from free HfI4's Hf bonded to 4 I; its sort is unchecked against measurements", "r²SCAN": -3.65, "RPBE": -3.52, "PBEsol": -3.39}]}, {"quantity": "I 3d5/2 binding energy from the Fermi level, in eV", "methods_and_checks": ["Plane-wave PAW DFT in VASP 6.6.1, as the difference of total energies with and without a core hole, corrected on a surface for the hole's periodic images. Each functional takes the same structure, which r²SCAN+rVV10 in our DFT code relaxed, mostly from a learned potential's proposal. Each element's binding energies are tied to one measured line, so the functionals' agreement on their size shows little, and it's their changes between members that test them. The runs have a frozen core, and on our test molecules r²SCAN's 2p shifts of Al, Si, P and S were on average 6 to 7% larger than all-electron PySCF's, by up to 0.6 eV, and some metals' were off by as large a share or more. A small shift whose initial- and final-state parts nearly cancel can be off by a larger one. A member with unlike atoms of an element gives the sort that its note names. Unless the quantity names an element, that atom can be of another element from one member to the next, as the one that binds comes first. Outside metals each face has its own zero, its vacuum level, so a change of binding energy between faces includes that of their potentials, and spectra wouldn't show it as it stands. Members can differ in their site and coverage, and their own records have the known errors."], "members": [{"member": "SiI4", "note": "3d5/2 of I, bonded to Si and Ni of the surface; its sort is unchecked against measurements", "r²SCAN": 619.49, "RPBE": 619.54, "PBEsol": 619.55}, {"member": "TiI4", "note": "3d5/2 of I, bonded to Si of the surface; its sort is unchecked against measurements", "r²SCAN": 619.21, "RPBE": 619.27, "PBEsol": 619.29}, {"member": "HfI4", "note": "3d5/2 of I, bonded to Si of the surface; its sort is unchecked against measurements", "r²SCAN": 619.22, "RPBE": 619.28, "PBEsol": 619.3}], "agreement": {"margin": 0.1, "all methods": {"on_each_member's_sign": {"agree": 3, "disagree": 0}, "on_each_pair's_order": {"agree": 2, "disagree": 0, "too_close_to_tell": 1}}, "RPBE against r²SCAN": {"on_each_member's_sign": {"agree": 3, "disagree": 0}, "on_each_pair's_order": {"agree": 2, "disagree": 0, "too_close_to_tell": 1}, "mean_difference": 0.0567, "mean_absolute_difference_as_percent_of_the_mean_size": 0.0, "mean_absolute_difference_in_changes_between_members_as_percent_of_their_mean_size": 3.6}, "PBEsol against r²SCAN": {"on_each_member's_sign": {"agree": 3, "disagree": 0}, "on_each_pair's_order": {"agree": 2, "disagree": 0, "too_close_to_tell": 1}, "mean_difference": 0.0733, "mean_absolute_difference_as_percent_of_the_mean_size": 0.0, "mean_absolute_difference_in_changes_between_members_as_percent_of_their_mean_size": 7.1}}}, {"quantity": "shift from the substrate's own line, of a surface atom that the species has changed, in eV", "methods_and_checks": ["Plane-wave PAW DFT in VASP 6.6.1, as the difference of total energies with and without a core hole, corrected on a surface for the hole's periodic images. Each functional takes the same structure, which r²SCAN+rVV10 in our DFT code relaxed, mostly from a learned potential's proposal. Each element's binding energies are tied to one measured line, so the functionals' agreement on their size shows little, and it's their changes between members that test them. The runs have a frozen core, and on our test molecules r²SCAN's 2p shifts of Al, Si, P and S were on average 6 to 7% larger than all-electron PySCF's, by up to 0.6 eV, and some metals' were off by as large a share or more. A small shift whose initial- and final-state parts nearly cancel can be off by a larger one. A member with unlike atoms of an element gives the sort that its note names. Unless the quantity names an element, that atom can be of another element from one member to the next, as the one that binds comes first. Outside metals each face has its own zero, its vacuum level, so a change of binding energy between faces includes that of their potentials, and spectra wouldn't show it as it stands. Members can differ in their site and coverage, and their own records have the known errors."], "members": [{"member": "SiI4", "note": "2p3/2 of surface Ni bonded to 4 Si, and to I of the species; its sort is unchecked against measurements", "r²SCAN": -0.88, "RPBE": -0.85, "PBEsol": -0.84}, {"member": "TiI4", "note": "2p3/2 of surface Ni bonded to 4 Si, and to I and Ti of the species; its sort is unchecked against measurements", "r²SCAN": -0.73, "RPBE": -0.71, "PBEsol": -0.69}, {"member": "HfI4", "note": "2p3/2 of surface Ni bonded to 4 Si, and to I of the species; its sort is unchecked against measurements", "r²SCAN": -0.84, "RPBE": -0.82, "PBEsol": -0.81}], "agreement": {"margin": 0.1, "all methods": {"on_each_member's_sign": {"agree": 3, "disagree": 0}, "on_each_pair's_order": {"agree": 2, "disagree": 0, "too_close_to_tell": 1}}, "RPBE against r²SCAN": {"on_each_member's_sign": {"agree": 3, "disagree": 0}, "on_each_pair's_order": {"agree": 2, "disagree": 0, "too_close_to_tell": 1}, "mean_difference": 0.0233, "mean_absolute_difference_as_percent_of_the_mean_size": 2.9, "mean_absolute_difference_in_changes_between_members_as_percent_of_their_mean_size": 6.7}, "PBEsol against r²SCAN": {"on_each_member's_sign": {"agree": 3, "disagree": 0}, "on_each_pair's_order": {"agree": 2, "disagree": 0, "too_close_to_tell": 1}, "mean_difference": 0.0367, "mean_absolute_difference_as_percent_of_the_mean_size": 4.5, "mean_absolute_difference_in_changes_between_members_as_percent_of_their_mean_size": 6.7}}}]}